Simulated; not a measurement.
{"formula": "CsKSnSeS2", "space_group": "C2/m", "property": "orbital make-up of the electronic states", "method": {"name": "r²SCAN+rVV10, with Löwdin's projections of the states", "program": "our DFT code", "known_error": "In our tests on 61 crystals, our DFT code and VASP agreed within 0.05 eV on a centre and 1 point on a share nine times in ten, but another choice of orbitals often changes a share by 10 to 60% of itself, and typically moves a centre by 0.1 eV, or by 0.3 for an early metal's d and 0.7 for a metal's p."}, "notes": ["Our DFT code projects the states on free atoms' orbitals, made orthogonal by Löwdin's method, and our own script averages over energy, so counts and shares are approximate.", "A shell's centre is the mean energy of the middle 80% of its filled states, over all its element's atoms, and its marks are the means around their 10% and 90% points. Its count includes its share of the bonds, so a formally empty shell has one too.", "Energies are from the valence-band top, and states are counted down to −17 eV. A shell may have gaps between its marks, so its centre is a mean and needn't be a level. Weight in a distant band can pull a mark far out, and the centre too.", "The shares of the highest filled and the lowest empty state are means over any states that are degenerate with them. Those within 0.3 eV can differ, since a flatter band nearby can outweigh that state.", "The rest of the states lies in shells that aren't named, such as most elements' outer s, or in no orbital, as between the atoms. At the lowest empty state it is so large that the named shells are a poor description. Most metals' empty p shells aren't projected on, so their neighbours' counts and shares take in part of that weight.", "The empty d shell of Cs isn't projected on, so the other atoms' shares take in part of that weight.", "These states are calculated without spin–orbit coupling, which would split Cs 5p, Se 4p and Sn 5p.", "The remaining notes are on the crystal's structure and ground state.", "The gap in r²SCAN+rVV10 is typically 20 to 30% too narrow, by our tests."], "values": {"filled_shells": {"Cs 5p": {"electrons_per_atom": 6.0, "centre_eV": -7.5, "lower_mark_eV": -7.6, "upper_mark_eV": -7.3}, "K 3p": {"electrons_per_atom": 6.0, "centre_eV": -12.88, "lower_mark_eV": -13.0, "upper_mark_eV": -12.7}, "Sn 5s": {"electrons_per_atom": 1.2, "centre_eV": -7.81, "lower_mark_eV": -13.2, "upper_mark_eV": -5.5}, "Sn 5p": {"electrons_per_atom": 2.0, "centre_eV": null, "lower_mark_eV": null, "upper_mark_eV": -1.9}, "Se 4p": {"electrons_per_atom": 4.9, "centre_eV": -0.84, "lower_mark_eV": -3.2, "upper_mark_eV": -0.2}, "S 3p": {"electrons_per_atom": 4.9, "centre_eV": -1.6, "lower_mark_eV": -4.4, "upper_mark_eV": -0.4}}, "shares_within_0.3_eV_of_the_valence_band_top_percent": {"Se 4p": 78, "S 3p": 19, "Sn 5p": 1, "the rest": 3}, "shares_within_0.3_eV_of_the_conduction_band_bottom_percent": {"Sn 5s": 32, "S 3p": 31, "Se 4p": 14, "Sn 5p": 5, "the rest": 18}, "shares_of_the_highest_filled_state_percent": {"Se 4p": 86, "S 3p": 13, "Sn 5p": 1, "the rest": 1}, "shares_of_the_lowest_empty_state_percent": {"Sn 5s": 19, "S 3p": 19, "Se 4p": 14, "the rest": 48}}, "structure": {"cell": {"a": 14.072, "b": 7.042, "c": 10.236, "beta": 127.69}, "sites": [["Cs", "4i", 0.2027, 0, 0.8342], ["K", "4i", 0.4212, 0, 0.6336], ["Sn", "4i", 0.1294, 0, 0.1973], ["Se", "4i", 0.1237, 0, 0.4326], ["S", "4g", 0, 0.2568, 0], ["S", "4i", 0.3168, 0, 0.2514]], "relaxed_in": "r²SCAN+rVV10", "starting_structure": "a calculated one from the Open Quantum Materials Database"}, "ground_state": {"method": "r²SCAN+rVV10", "program": "our DFT code", "energy_above_hull_meV_per_atom": 0, "magnetic_order": "none"}, "notes_on_the_results": {"notes": ["Part of Sn 5p lies far down, among the s bands, which pull its lower mark down to −11.9 eV, and can pull its centre too, which comes out at −5.07 eV, so neither is given as a value.", "The highest energy at which Cs 5p holds most of the states is −7.30 eV, and the next band begins 0.90 eV above that. The highest energy at which K 3p holds most of the states is −12.75 eV, and the next band begins 0.60 eV above that.", "The remaining notes are on the crystal's structure and ground state.", "The crystal's relaxation began in space group P-1 with 12 atoms in the primitive cell, and ended within 0.03 Å of the higher symmetry of space group C2/m."]}, "run_times": {"this_property": ["Our DFT code, r²SCAN+rVV10 single point with density of states (12 atoms, 60 k-points, 560-point k-mesh for the density of states): 1.9 min on 16 vCPUs (Intel Xeon)."]}}